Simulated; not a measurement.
{"formula": "Ba2CaP2", "space_group": "P2_1/c", "property": "lattice thermal conductivity", "of": {"temperature_K": 300}, "method": {"name": "the phonons' Boltzmann equation with three-phonon, four-phonon and isotope scattering, and wave-like tunnelling between branches, on forces from r²SCAN+rVV10", "program": "The DFT code, phono3py 4.13 and FourPhonon 1.3, with our own scripts for the force constants", "known_error": "In our test of r²SCAN near 300 K on 44 crystals that are bonded in three dimensions, it lay typically 13% above single crystals' measured values and 50% above polycrystals', and one in ten was off by a factor of 2."}, "notes": ["The crystal is taken as perfectly ordered, and any mixing of its elements on one kind of site, as in a solid solution, would usually lower the conductivity, and greatly if their masses differ widely.", "The conductivity is a mean over directions, for the perfect lattice as it is at 0 K, whether or not that survives to this temperature.", "The force constants were fitted to the forces in 70 randomly displaced supercells, with Born charges found by perturbation theory with r²SCAN.", "The strongest bonds set the cubic forces' share, which says little of a loosely held atom.", "The carriers' medians are weighted by the heat that each mode carries, and that of the free path needn't be the product of the other two. These medians follow whichever modes still carry the heat, so more scattering can raise them.", "Branches are counted from the lowest at each wavevector.", "The phonons' mesh has 343 wavevectors, and a listed mode's share of the heat is that of all its equivalent wavevectors together. The modes nearest Γ also stand for the longer waves that the mesh misses, so their shares, and those of the lowest frequencies, depend on the mesh.", "Tunnelling between branches is in the conductivity, and is left out of the shares of the heat and of the medians.", "An element's sites are numbered in the order in which the structure lists them.", "Wavevectors q are in the reciprocal axes of the conventional cell.", "The remaining notes are on the crystal's structure and ground state.", "The gap in r²SCAN+rVV10 is typically 20 to 30% too narrow, by our tests."], "structure": {"cell": {"a": 9.844, "b": 8.286, "c": 8.182, "beta": 97.67}, "sites": [["Ba", "4e", 0.0726, 0.2264, 0.0342], ["Ba", "4e", 0.3221, 0.6577, 0.943], ["Ca", "4e", 0.3758, 0.0934, 0.8509], ["P", "4e", 0.127, 0.5631, 0.2392], ["P", "4e", 0.4063, 0.1124, 0.1996]], "relaxed_in": "r²SCAN+rVV10", "starting_structure": "a calculated one from the Alexandria database"}, "values": {"conductivity_W_per_m_K": 1.0, "conductivity_by_axis_W_per_m_K": {"a": 0.93, "b": 1.1, "c": 1.1}, "principal_conductivities_W_per_m_K": [0.91, 1.1, 1.1], "isotopically_pure_conductivity_W_per_m_K": 1.0, "conductivity_in_100_nm_grains_W_per_m_K": 0.82, "conductivity_by_axis_within_one_100_nm_grain_W_per_m_K": {"a": 0.73, "b": 0.9, "c": 0.85}, "frequency_below_which_heat_is_carried_in_100_nm_grains_cm-1": {"50%": 37, "90%": 194}, "percent_of_heat_by_the_lowest_three_branches_in_100_nm_grains": 55, "lattice_thermal_diffusivity_mm2_per_s": 0.86, "isochoric_heat_capacity_MJ_per_m3_K": 1.19, "heat_carriers": {"median_free_path_nm": 18, "median_speed_km_per_s": 1.7, "median_lifetime_ps": 9.8, "percent_of_heat_capacity_that_carries_half_the_heat": 0.86}, "frequency_below_which_heat_is_carried_cm-1": {"50%": 30, "90%": 170}, "percent_of_heat_by_frequency_cm-1": {"0 to 25": 38, "25 to 50": 32, "50 to 75": 10, "75 to 100": 5, "100 to 125": 1, "125 to 150": 1, "150 to 175": 3, "175 to 200": 2, "200 to 225": 2, "over 225": 5}, "percent_of_heat_by_branch": {"1": 21, "2": 23, "3": 21, "4": 3, "5": 2, "6": 1, "7 to 60": 29}, "modes_that_carry_the_most_heat": [{"branch": 3, "at": "q = (0, 0, 1/7)", "equivalent_wavevectors": 2, "frequency_cm-1": 24, "speed_km_per_s": 3.8, "lifetime_ps": 23, "percent_of_heat": 2.9}, {"branch": 1, "at": "q = (1/7, 0, 0)", "equivalent_wavevectors": 2, "frequency_cm-1": 10, "speed_km_per_s": 2.3, "lifetime_ps": 84, "percent_of_heat": 2.9}, {"branch": 3, "at": "q = (0, 1/7, 0)", "equivalent_wavevectors": 2, "frequency_cm-1": 20, "speed_km_per_s": 3.4, "lifetime_ps": 28, "percent_of_heat": 2.8}, {"branch": 3, "at": "q = (1/7, 1/7, 0)", "equivalent_wavevectors": 4, "frequency_cm-1": 29, "speed_km_per_s": 3.5, "lifetime_ps": 14, "percent_of_heat": 2.3}, {"branch": 3, "at": "q = (1/7, 0, 0)", "equivalent_wavevectors": 2, "frequency_cm-1": 18, "speed_km_per_s": 3.5, "lifetime_ps": 25, "percent_of_heat": 2.1}, {"branch": 3, "at": "q = (1/7, 0, −1/7)", "equivalent_wavevectors": 2, "frequency_cm-1": 28, "speed_km_per_s": 3.6, "lifetime_ps": 20, "percent_of_heat": 2.0}, {"branch": 2, "at": "q = (0, 0, 1/7)", "equivalent_wavevectors": 2, "frequency_cm-1": 11, "speed_km_per_s": 2.0, "lifetime_ps": 57, "percent_of_heat": 2.0}, {"branch": 3, "at": "q = (0, 1/7, 1/7)", "equivalent_wavevectors": 4, "frequency_cm-1": 30, "speed_km_per_s": 3.2, "lifetime_ps": 14, "percent_of_heat": 1.9}], "heat_capacity_weighted_anharmonic_linewidth_percent_of_frequency": 2.6, "cubic_forces_at_classical_thermal_displacements_percent_of_harmonic": 18, "four_phonon_percent_of_heat_carrying_phonons_scattering": 8, "tunnelling_percent_of_conductivity": 17}, "ground_state": {"method": "r²SCAN+rVV10", "program": "dft", "energy_above_hull_meV_per_atom": 0, "magnetic_order": "none"}, "notes_on_the_results": {"notes": ["The direction of the lowest principal value lies 13° from the normal to b and c.", "The conductivity would be 7% higher without four-phonon scattering, and unchanged in the relaxation-time approximation.", "Our own correction for the longest sound waves, which phono3py's mesh samples poorly, gives 12% of the conductivity.", "The grains' walls are taken to scatter every phonon. The conductivity in grains includes 0.18 W/(m K) of tunnelling, which was calculated again with the walls' scattering added to the modes' widths. The values by axis within one grain include tunnelling.", "Tunnelling isn't calculated again for the mean values without four-phonon scattering and with one isotope of each element, but is held at 0.18 W/(m K).", "By the fitted force constants, the lowest optical mode at Γ is 42 cm⁻¹, with 83% of its kinetic energy on Ba (82% on Ba2) and 13% on P (12% on P2); and the lowest mode of the waves that double the cell, at q = (0, 0, 1/2), is 26 cm⁻¹, with 76% of its kinetic energy on Ba (55% on Ba2 and 21% on Ba1) and 16% on P (12% on P2). Under 40 cm⁻¹ the fit can be off by tens of cm⁻¹, and can hide a weak instability. A mode can be low because its atoms are heavy, so these shares needn't show which atom is held most loosely.", "A separate calculation of its harmonic spectrum, by frozen waves, found no imaginary mode at its own wavevectors."]}, "run_times": {"this_property": ["Drawing of randomly displaced supercells: 2 s on 4 vCPUs (AMD EPYC).", "r²SCAN+rVV10 single point, 74 runs: from 9 s (80 atoms, 2 k-points) to 58 s (100 atoms, 2×2×2 k-mesh) on 16 vCPUs (AMD EPYC), summing to 28 min.", "r²SCAN DFPT permittivity and Born charges with their ground state (20 atoms, 24 k-points, further k-points of its own for the field's response): 30 s on 16 vCPUs (AMD EPYC).", "phono3py and FourPhonon, phonon Boltzmann transport with three-phonon scattering and randomly sampled four-phonon processes, after a fit of force constants to given forces (20 atoms, 343 three-phonon q-points): 4.5 min on 16 vCPUs (AMD EPYC).", "Together these used 8.7 vCPU-hours."]}}